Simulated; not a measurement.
{"formula": "Cd3SnCl8", "space_group": "R-3m", "property": "refractive index and optical absorption", "method": {"name": "r²SCAN+rVV10 by independent particles, moved to HSE06's gap, without excitons, local fields, phonons or spin–orbit coupling", "program": "dft", "known_error": "In our tests on 54 crystals with direct gaps over 1.2 eV, it missed the refractive index measured below the gap by 3% on average, while Abbe numbers were about a quarter too high, and absorption near the edge was often only half the measured."}, "notes": ["Local fields would lower the index and the absorption most for light polarised perpendicular to its layers. In our tests on four layered semiconductors, that index less the one within the layers was 0.2 to 0.6 too high, so a large birefringence may be half the real one, and a small one many times too small or of the wrong sign.", "The onsets share the error of HSE06's gap. In our tests on 31 oxides and halides of Zn, Cd, Ga, In, Ge, Sn or Sb, HSE06's gap was nearly always narrower than the measured one, by 0.55 eV on average.", "Coordinates of k are in the reciprocal axes of the conventional cell.", "The remaining notes are on the crystal's structure and ground state.", "The gap of a halide in r²SCAN+rVV10 is typically 25 to 35% too narrow, by our tests."], "values": {"refractive_index_at_long_wavelengths": 1.93, "electronic_permittivity": 3.73, "refractive_index_at_589_nm": 1.98, "refractive_index_at_589_nm_by_polarisation": {"across c": 2.01, "along c": 1.94}, "birefringence_at_long_wavelengths": 0.065, "birefringence_at_589_nm": 0.07, "abbe_number": 25, "onset_of_direct_absorption_at_1_per_μm_eV": 4.26, "onset_above_band_gap_eV": 0.92, "onset_of_direct_absorption_at_10_per_μm_eV": 4.7, "direct_absorption_at_589_nm_per_μm": 0, "efficiency_of_an_ideal_solar_cell_0.5_μm_thick_by_direct_absorption_percent": 0.0}, "structure": {"cell": {"a": 7.879, "c": 17.366}, "sites": [["Cd", "9d", 0.5, 0, 0.5], ["Sn", "3b", 0, 0, 0.5], ["Cl", "6c", 0, 0, 0.2487], ["Cl", "18h", 0.156, 0.844, 0.0833]], "relaxed_in": "r²SCAN+rVV10", "starting_structure": "a calculated one from the Alexandria database"}, "ground_state": {"method": "r²SCAN+rVV10", "program": "dft", "energy_above_hull_meV_per_atom": 37, "magnetic_order": "none"}, "notes_on_the_results": {"notes": ["Every transition is moved up by 0.70 eV, which makes the least direct gap 4.26 eV, as in HSE06. The band gap in HSE06 is 3.34 eV, and without phonons nothing is absorbed between the two.", "The transition across r²SCAN+rVV10's least direct gap, at a point near k = (0.04, 0.04, 0.22), is weak: its Kane energy 2|p|²/m is 0.08 eV, as a mean over polarisations (0.03 across c and 0.19 along c). The first transition at that point whose mean Kane energy is 1 eV or more lies 0.96 eV higher.", "The polarisations' onsets lie close together: their spread, from where one reaches 1 per μm to where all do, is 0.01 eV.", "Up to 11 eV, the mean ε₂, smoothed by 0.1 eV, has 6 peaks, of which the lowest in energy and the most prominent are 1.9 at 4.9 eV, 3.6 at 5.4 eV, 5.6 at 7.7 eV and 3.5 at 9.5 eV."]}, "run_times": {"this_property": ["HSE06 single point with band energies (12 atoms, 3×3×3 k-mesh, bands at 5 k-points): 58 s on 16 vCPUs (Intel Xeon).", "r²SCAN+rVV10 single point with independent-particle optics (12 atoms, 4×4×4 k-mesh, 122 bands, k·p interpolation between the k-points): 57 s on 4 vCPUs (Intel Xeon).", "r²SCAN+rVV10 single point with independent-particle optics (12 atoms, 4×4×4 k-mesh, 1 k-point for the optics, 29 empty bands): 28 s on 4 vCPUs (Intel Xeon).", "Together these used 21 vCPU-minutes."]}}